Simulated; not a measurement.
{"property": "how strain changes a point defect's energies", "host": "θ-phase CuAl2", "formula": "CuAl2", "defect": "Rh on a site of Cu", "symbol": "Rh_Cu", "method": "Plane-wave PAW DFT, in a supercell of 96 sites with 6×6×6 k-points, Methfessel–Paxton smearing of 0.2 eV and the defect's own symmetry, at 0 K and without vibrations, dispersion or spin–orbit coupling. It started on that site and was rattled and relaxed, and no other site was searched. PBEsol relaxed the atoms to 0.005 eV/Å without strain, and to 0.01 at each strain of the series. r²SCAN and RPBE each moved the atoms again, without strain. Each method has its own lattice and elastic constants, and its cutoff's middle is 390 eV in PBEsol, 450 eV in r²SCAN and 390 eV in RPBE. Each relaxed cell was searched for lower electronic states of that symmetry. A strained one starts from the unstrained structure and magnetic order, so another form may come lower under strain. Dipoles come from the stress less the perfect supercell's, averaged over the defect's own symmetry.", "known_error": "On about 4×4×4 k-points the main method (PBEsol, or RPBE in Fe, Co and Ni) missed 63 measured volumes of solutes and vacancies in elemental metals by just over 25% of their mean size on average, with every clear sign right, which narrowly fails a mark that was set beforehand. It was worst in iron and for both vacancies that were checked, whose contractions came out about twice the measured ones. No compound was checked. The series' departures from straight lines depend on the k-mesh, and are unsure.", "definitions": "Strain and stress are positive in tension. The conventional cell's a lies along x and its b in the plane of x and y, and tensors are listed as xx, yy, zz, yz, xz and xy. The elastic dipole is minus the formation energy's slope in the strain, with the atoms' chemical potentials fixed. The relaxation volume is that energy's slope in the pressure, where 1 Å³ is 6.24 meV/GPa. It's the crystal's change of volume at a fixed number of sites. An atom's listed neighbours are only its nearest, and may leave out bonds that are over about a tenth longer. Under biaxial strain the crystal is a film on the named plane with a free face, and under uniaxial stress a bar along the named direction with free sides, both by linear elasticity.", "notes": ["In this host the slopes under biaxial strain or uniaxial stress may depend on the k-mesh. In three of eight repeats on a finer k-mesh in non-cubic metals, a single defect's slope under biaxial strain or uniaxial stress moved by 12 to 17%, while its volume held."], "host_crystal": {"space_group": "I4/mcm", "a_b_c_Å": {"PBEsol": [5.999, 5.999, 4.818], "r²SCAN": [6.001, 6.001, 4.8], "RPBE": [6.107, 6.107, 4.913]}, "volume_per_atom_Å3": {"PBEsol": 14.45, "r²SCAN": 14.4, "RPBE": 15.27}, "bulk_modulus_GPa": {"PBEsol": 109, "r²SCAN": 114, "RPBE": 94}, "elastic_constants_in_PBEsol_GPa": {"C11": 186, "C12": 78, "C13": 65, "C33": 194, "C44": 33, "C66": 54}}, "structure_in_PBEsol": {"point_group_within_0.04_Å": "422", "in_words": "One Rh has 2 Cu at 2.49 Å and 8 Al at 2.54 Å, and lies on a site of Cu, which in the perfect crystal has 10 neighbours at a mean 2.53 Å.", "nearest_atoms_Å": ["Rh 0.00 0.00 0.00", "Cu 0.00 0.00 2.49", "Cu 0.00 0.00 -2.49", "Al 2.03 -0.94 1.20", "Al 2.03 0.94 -1.20", "Al 0.94 2.03 1.20", "Al -2.03 0.94 1.20", "Al -0.94 -2.03 1.20", "Al 0.94 -2.03 -1.20", "Al -0.94 2.03 -1.20", "Al -2.03 -0.94 -1.20"]}, "Bader_charges_and_volumes_in_PBEsol": "Rh -3.36 e and 27.7 Å³; the perfect host's Al +0.90 e and 11.9 Å³; the perfect host's Cu -1.81 e and 19.5 Å³", "elastic_dipole_eV": {"PBEsol": [1.8, 1.8, 2.3, 0.0, 0.0, 0.0], "r²SCAN": [2.2, 2.2, 2.6, 0.0, 0.0, 0.0], "RPBE": [1.4, 1.4, 1.9, 0.0, 0.0, 0.0]}, "relaxation_volume_Å3": {"PBEsol": 2.9, "r²SCAN": 3.3, "RPBE": 2.6}, "slopes_of_the_formation_energy": {"meV_per_%_of_biaxial_strain": {"(0 0 1)": {"PBEsol": -21, "r²SCAN": -26, "RPBE": -16}}, "meV_per_%_of_strain_under_uniaxial_stress": {"[1 0 0]": {"PBEsol": -7, "r²SCAN": -8, "RPBE": -5}}}, "agreement_of_the_methods": "Each of the defect's volumes and slopes has 3 methods. Of the 3 that aren't close to zero, they agree on every sign, and their range is a median 39% of the largest size.", "series_in_PBEsol": {"hydrostatic_pressure": {"volume_change_%": [-1.5, 0.0, 1.5], "pressure_GPa": [1.69, 0.0, -1.58], "defect": {"change_in_formation_energy_meV": [32, 0, -28], "mean_distance_from_Rh_to_its_2_nearest_Cu_Å": [2.48, 2.493, 2.506]}}, "biaxial_strain_on_(0 0 1)": {"strain_%": [-2.0, -1.0, 0.0, 1.0, 2.0], "stress_GPa": [-4.53, -2.26, 0.0, 2.13, 4.16], "volume_change_per_unit_strain": 1.33, "defect": {"change_in_formation_energy_meV": [45, 21, 0, -21, -42], "mean_distance_from_Rh_to_its_2_nearest_Cu_Å": [2.52, 2.507, 2.493, 2.478, 2.463]}}, "uniaxial_stress_along_[1 0 0]": {"strain_%": [-1.0, 0.0, 1.0], "stress_GPa": [-1.43, 0.0, 1.45], "volume_change_per_unit_strain": 0.44, "defect": {"change_in_formation_energy_meV": [7, 0, -8], "mean_distance_from_Rh_to_its_2_nearest_Cu_Å": [2.498, 2.493, 2.489]}}}, "run_times": ["PBEsol relaxation, in the DFT code (96 atoms): 13 s on 32 vCPUs (AMD EPYC).", "PBEsol relaxation and search for lower states of the perfect supercell, in the DFT code (96 atoms): 37 s on 32 vCPUs (AMD EPYC).", "PBEsol relaxation and search for lower states, in the DFT code (96 atoms): 323 s on 32 vCPUs (AMD EPYC 9755).", "PBEsol relaxations and searches for lower states under strain of the perfect supercell, in the DFT code, 3 runs (96 atoms): 70 to 139 s each on 32 vCPUs (AMD EPYC).", "PBEsol relaxations and searches for lower states under strain, in the DFT code, 3 runs (96 atoms): 197 to 883 s each on 32 vCPUs (AMD EPYC, Intel Xeon).", "r²SCAN relaxation and search for lower states of the perfect supercell, in the DFT code (96 atoms): 51 s on 32 vCPUs (AMD EPYC).", "r²SCAN relaxation and search for lower states, in the DFT code (96 atoms): 449 s on 32 vCPUs (AMD EPYC 9755).", "RPBE relaxation and search for lower states of the perfect supercell, in the DFT code (96 atoms): 33 s on 32 vCPUs (AMD EPYC).", "RPBE relaxation and search for lower states, in the DFT code (96 atoms): 153 s on 32 vCPUs (AMD EPYC)."]}